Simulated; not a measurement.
{"formula": "CsLu7Se11", "space_group": "Cmce", "property": "the gap in a hybrid made for molecules, with unscreened exchange at long range", "method": {"name": "a long-range corrected hybrid, starting from the crystal as relaxed in r²SCAN+rVV10", "program": "dft", "settings": {"hybrid": "CAM-B3LYP"}, "run_in": "CAM-B3LYP", "as_run": ["The DFT code calculated the crystal as relaxed in r²SCAN+rVV10, with no atom moved, in CAM-B3LYP, which has 19% exact exchange at short range and 65% at long range, with parameters fitted to molecules."], "in_general": "CAM-B3LYP (Yanai et al., 2004) and LC-ωPBE (Vydrov and Scuseria, 2006) lack a crystal's screening. Spin–orbit coupling and zero-point motion are left out. Allowing for those, in our tests CAM-B3LYP's gaps were 1 to 3 eV too wide in semiconductors and main-group oxides, and LC-ωPBE's 4 to 5, reaching 5 and 7 with partly filled d shells. CAM-B3LYP was within about 1 eV in alkali halides and alkaline-earth fluorides. The DFT code gives the levels and the moments. Our own scripts find the band edges, taking levels between the k-mesh's points from a like hybrid of shorter range."}, "notes": ["The DFT code calculated the crystal as relaxed in r²SCAN+rVV10, with no atom moved, in CAM-B3LYP, which has 19% exact exchange at short range and 65% at long range, with parameters fitted to molecules."], "values": {"band_gap_by_CAM-B3LYP_in_eV": 4.92}, "structure": {"cell": {"a": 15.807, "b": 13.809, "c": 19.452}, "sites": [["Cs", "8f", 0, 0.0863, 0.094], ["Lu", "8c", 0.25, 0.25, 0], ["Lu", "8d", 0.375, 0, 0], ["Lu", "8f", 0, 0.0945, 0.675], ["Lu", "16g", 0.1266, 0.1741, 0.3284], ["Lu", "16g", 0.2458, 0.0817, 0.8404], ["Se", "8e", 0.25, 0.2597, 0.25], ["Se", "8f", 0, 0.0763, 0.4111], ["Se", "8f", 0, 0.2382, 0.2463], ["Se", "16g", 0.1243, 0.1639, 0.582], ["Se", "16g", 0.1261, 0.1702, 0.9174], ["Se", "16g", 0.1286, 0.0012, 0.7469], ["Se", "16g", 0.2471, 0.0858, 0.4171]], "relaxed_in": "r²SCAN+rVV10", "starting_structure": "a measured one from the Crystallography Open Database"}, "notes_on_the_results": {"notes": ["Band gap (CAM-B3LYP): 4.92 eV, indirect, from Γ to the zone-boundary point k = (1, 0, 0). The least direct gap is 5.04 eV, at Γ. r²SCAN+rVV10's own gap is 1.77 eV, and its least direct gap is 1.89 eV. Here k is in the reciprocal axes of the conventional cell."]}, "run_times": {"this_calculation": ["CAM-B3LYP single point (76 atoms, 4 k-points): 6.7 h on 32 vCPUs (Intel Xeon)."]}}